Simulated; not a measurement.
{"formula": "Zr2Br3Cl", "space_group": "Pmn2_1", "property": "electric field gradients and quadrupole couplings", "method": {"name": "r²SCAN+rVV10", "program": "dft", "known_error": "In our tests on 74 crystals, 83 quadrupole couplings of various elements lay typically 10% from the measured ones, and within 25% four times in five, though small ones can be far off."}, "notes": ["The gradients are for atoms at rest. Vzz is the tensor's principal value of largest size. A coupling is the size of eQVzz/h, for the isotope's tabulated quadrupole moment Q (Stone, IAEA, INDC(NDS)-0833, 2021). A site's number counts its element's sites in the structure's order."], "caution": "The crystal's structure or ground state is in some doubt; see the notes after the results.", "structure": {"cell": {"a": 3.441, "b": 6.351, "c": 13.803}, "sites": [["Zr", "2a", 0, 0.0097, 0], ["Zr", "2a", 0, 0.5941, 0.4936], ["Br", "2a", 0, 0.2178, 0.382], ["Br", "2a", 0, 0.2872, 0.8484], ["Br", "2a", 0, 0.8733, 0.6454], ["Cl", "2a", 0, 0.6316, 0.0985]], "relaxed_in": "r²SCAN+rVV10", "starting_structure": "a calculated one, made by putting other elements into a structure from the Materials Project or the Crystallography Open Database and relaxing it with the learned potential PET-OMat"}, "values": {"sites": {"Zr1": {"Vzz_1e21_V_per_m2": -2.33, "asymmetry": 0.11, "isotope": "91Zr", "quadrupole_coupling_size_MHz": 9.93, "highest_NQR_line_MHz": 2.97}, "Zr2": {"Vzz_1e21_V_per_m2": -2.41, "asymmetry": 0.07, "isotope": "91Zr", "quadrupole_coupling_size_MHz": 10.2, "highest_NQR_line_MHz": 3.07}, "Br1": {"Vzz_1e21_V_per_m2": 6.42, "asymmetry": 0.26, "isotope": "79Br", "quadrupole_coupling_size_MHz": 47.9, "highest_NQR_line_MHz": 24.2}, "Br2": {"Vzz_1e21_V_per_m2": 7.42, "asymmetry": 0.16, "isotope": "79Br", "quadrupole_coupling_size_MHz": 55.4, "highest_NQR_line_MHz": 27.8}, "Br3": {"Vzz_1e21_V_per_m2": 6.23, "asymmetry": 0.41, "isotope": "79Br", "quadrupole_coupling_size_MHz": 46.5, "highest_NQR_line_MHz": 23.9}, "Cl": {"Vzz_1e21_V_per_m2": 3.31, "asymmetry": 0.72, "Vzz_axis": "at 48° to its shortest bond (to Zr)", "isotope": "35Cl", "quadrupole_coupling_size_MHz": 6.53, "highest_NQR_line_MHz": 3.54}}}, "ground_state": {"method": "r²SCAN+rVV10", "program": "dft", "energy_above_hull_meV_per_atom": 23, "magnetic_order": "none"}, "notes_on_the_results": {"notes": ["By Löwdin's projections, Cl's p orbital along the axis of Vzz holds 1.77 electrons, and the two across it 1.83 each on average. These counts move charge from anions to cations, so they compare only between sites with like neighbours, and to about 0.03 electron. In our tests an imbalance of under 0.2 electron followed the gradient poorly.", "The remaining notes are on the crystal's structure and ground state.", "At its size, the gap in r²SCAN+rVV10 is typically 20 to 40% too narrow, by our tests, and can be under half the real one."]}, "run_times": {"this_property": ["r²SCAN+rVV10 single point with electric field gradients (12 atoms, 140 k-points): 39 s on 4 vCPUs (Intel Xeon).", "r²SCAN+rVV10 single point (12 atoms, 140 k-points): 46 s on 4 vCPUs (Intel Xeon).", "Together these used 5.7 vCPU-minutes."]}}